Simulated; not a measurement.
{"formula": "Zr5Co4", "space_group": "C2/m", "property": "Bader charges", "method": {"name": "r²SCAN, with Bader's analysis of the density", "program": "our DFT code", "known_error": "In our tests on over 100 crystals, our DFT code's and VASP's mean charges of an element differed by 0.01 e in the median, and by about 0.3 e at most, in perchlorates, where our DFT code's match a calculation with all the electrons."}, "notes": ["Sites are numbered by element in the order of the structure's list, and are given only where an element's atoms differ by 0.05 e or more.", "A Bader charge is not an oxidation state: in a salt it's usually smaller, and in an alloy it also counts how the atoms share the space.", "Our own script averages the atoms' charges, and gives any maximum of the density on a bond between two like atoms of a non-metal or metalloid to those atoms.", "Electrons between the atoms, as in an electride, count as an atom's unless the density has a maximum there.", "The remaining notes are on the crystal's structure and ground state.", "r²SCAN puts the magnetic metals Cr, Fe and Co too low in energy beside many of their compounds, so one that has been made can seem unstable, most of all where that element is among its competing phases."], "caution": "The crystal's structure or ground state is in some doubt; see the notes after the results.", "structure": {"cell": {"a": 9.472, "b": 4.028, "c": 8.605, "beta": 110.63}, "sites": [["Zr", "2a", 0, 0, 0], ["Zr", "4i", 0.1133, 0, 0.3993], ["Zr", "4i", 0.241, 0, 0.8206], ["Co", "4i", 0.3835, 0, 0.3834], ["Co", "4i", 0.4516, 0, 0.1463]], "relaxed_in": "r²SCAN", "starting_structure": "a calculated one from the Alexandria database"}, "values": {"mean_charges_e": {"Zr": 1.23, "Co": -1.54}, "charges_of_unlike_sites_e": {"Zr1": 0.92, "Zr2": 1.31, "Zr3": 1.3}, "mean_basin_volumes_Å3": {"Zr": 15.6, "Co": 18.9}}, "ground_state": {"method": "r²SCAN", "program": "our DFT code", "energy_above_hull_meV_per_atom": 153, "magnetic_order": "antiferromagnetic", "kind_of_order_is_decided_in_this_method": false}, "notes_on_the_results": {"notes": ["The remaining notes are on the crystal's structure and ground state.", "Started from a learned potential's guess instead, DFT relaxes the crystal into another form, with space group C2/m and 17.06 Å³ per atom, which is 5 meV per atom lower, and which the energy above the hull doesn't count.", "The magnetic order is undecided, since the lowest states are too close to rank with confidence. DFT often gives a metal weak moments that the real one lacks, so this one's may not be real."]}, "run_times": {"this_property": ["Our DFT code, r²SCAN single point with Bader charges (18 atoms, 288 k-points, spin-polarised): 2.3 min on 16 vCPUs (Intel Xeon)."]}}